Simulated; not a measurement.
{"formula": "Ag2GaSbSe4", "space_group": "I-4", "property": "band gap", "method": {"name": "HSE06, without phonons or spin–orbit coupling, but for the values that name the coupling", "program": "dft", "known_error": "In our tests on 80 compounds of Cu or Ag, HSE06 missed the measured gap by 0.35 eV on average, and was usually too narrow."}, "notes": ["HSE06's band edges were sought on its k-mesh, at points where the ground state's bands lie at or near their edges, and where its own levels pointed to a narrower gap. So a place that symmetry doesn't fix is usually taken from those bands, and is only rough.", "The change that spin–orbit coupling makes to the gap is from HSE06 made self-consistent with it.", "Coordinates of k are in the reciprocal axes of the conventional cell."], "structure": {"cell": {"a": 6.054, "c": 11.974}, "sites": [["Ag", "2a", 0, 0, 0], ["Ag", "2c", 0, 0.5, 0.25], ["Ga", "2b", 0, 0, 0.5], ["Sb", "2d", 0, 0.5, 0.75], ["Se", "8g", 0.2224, 0.2441, 0.3869]], "relaxed_in": "r²SCAN+rVV10", "starting_structure": "a calculated one from the Alexandria database"}, "values": {"band_gap_eV": 1.36, "gap_type": "indirect", "valence_top_at": "near k = (0.05, 0.34, 0)", "conduction_bottom_at": "zone-boundary point k = (0.5, 0.5, 0)", "least_direct_gap_eV": 1.73, "least_direct_gap_at": "near k = (0.02, 0.21, 1)", "band_gap_with_spin_orbit_eV": 1.3, "least_direct_gap_with_spin_orbit_eV": 1.59}, "ground_state": {"method": "r²SCAN+rVV10", "program": "dft", "energy_above_hull_meV_per_atom": 125, "band_gap_eV": 0.96, "band_gap_with_spin_orbit_eV": 0.91, "magnetic_order": "none"}, "run_times": {"this_property": ["HSE06 single point with band energies, 2 runs (8 atoms): 17 s (16 k-points, bands at 2 k-points) and 27 s (75 k-points, bands at 9 k-points) on 16 vCPUs (AMD EPYC).", "HSE06+SOC single point with band energies (8 atoms, 16 k-points, bands at 2 k-points): 1.7 min on 16 vCPUs (AMD EPYC).", "Together these used 38 vCPU-minutes."]}}